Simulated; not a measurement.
{"formula": "Sr2CaUN4", "space_group": "P2/m", "property": "Bader charges", "method": {"name": "r²SCAN, with Bader's analysis of the density", "program": "our DFT code", "known_error": "In our tests on over 100 crystals, our DFT code's and VASP's mean charges of an element differed by 0.01 e in the median, and by about 0.3 e at most, in perchlorates, where our DFT code's match a calculation with all the electrons."}, "notes": ["Sites are numbered by element in the order of the structure's list, and are given only where an element's atoms differ by 0.05 e or more.", "A Bader charge is not an oxidation state: in a salt it's usually smaller, and in an alloy it also counts how the atoms share the space.", "Our own script averages the atoms' charges, and gives any maximum of the density on a bond between two like atoms of a non-metal or metalloid to those atoms.", "The values leave out spin–orbit coupling.", "The remaining notes are on the crystal's structure and ground state.", "In our tests against measurement, r²SCAN bound U₂N₃ too strongly, by 0.12 to 0.15 eV per atom, though it had UN's formation energy right.", "The gap in r²SCAN is typically 20 to 30% too narrow, by our tests.", "With spin–orbit coupling a gap in r²SCAN is usually too narrow, so it needn't be nearer the real one than the gap without."], "structure": {"cell": {"a": 6.061, "b": 3.627, "c": 6.25, "beta": 108.7}, "sites": [["Sr", "1a", 0, 0, 0], ["Sr", "1e", 0.5, 0.5, 0], ["Ca", "1f", 0, 0.5, 0.5], ["U", "1g", 0.5, 0, 0.5], ["N", "2m", 0.288, 0, 0.699], ["N", "2n", 0.2802, 0.5, 0.29]], "relaxed_in": "r²SCAN", "starting_structure": "a calculated one from the Alexandria database"}, "values": {"mean_charges_e": {"Sr": 1.43, "Ca": 1.47, "U": 2.44, "N": -1.69}, "charges_of_unlike_sites_e": {"N1": -1.65, "N2": -1.73}, "mean_basin_volumes_Å3": {"Sr": 17.5, "Ca": 12.2, "U": 15.9, "N": 16.8}}, "ground_state": {"method": "r²SCAN", "program": "our DFT code", "energy_above_hull_meV_per_atom": 24, "magnetic_order": "none"}, "run_times": {"this_property": ["Our DFT code, r²SCAN single point with Bader charges (8 atoms, 288 k-points): 36 s on 4 vCPUs (Intel Xeon)."]}}